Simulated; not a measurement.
{"formula": "BiMgRuO6", "space_group": "P-31c", "property": "refractive index and optical absorption", "method": {"name": "r²SCAN by independent particles, moved to HSE06's gap, without excitons, local fields, phonons or spin–orbit coupling", "program": "dft", "known_error": "We have no test on magnets, and in our tests on 54 other crystals with direct gaps over 1.2 eV, it missed the refractive index measured below the gap by 3% on average."}, "notes": ["Spin–orbit coupling, which is left out, may change the gap and this spectrum.", "The onsets share the error of HSE06's gap. In our one test on a magnet of a 4d or 5d metal HSE06's gap was about 2 eV wider than the measured one, and in 44 magnetic insulators of 3d metals it missed by 0.7 eV on average.", "The remaining notes are on the crystal's structure and ground state.", "The magnetic orders were compared without spin–orbit coupling, which is strong on Ru, and can change which is lowest.", "r²SCAN can choose the wrong magnetic order, or give one to a crystal that really has none."], "caution": "Some of these results are doubtful; see the notes after them.", "values": {"refractive_index_at_long_wavelengths": 2.77, "electronic_permittivity": 7.66, "refractive_index_at_589_nm": 3.79, "refractive_index_at_589_nm_by_polarisation": {"across c": 4.2, "along c": 2.78}, "birefringence_at_long_wavelengths": 0.673, "birefringence_at_589_nm": 1.821, "abbe_number": null, "onset_of_direct_absorption_at_1_per_μm_eV": 1.95, "onset_above_band_gap_eV": 0.15, "onset_of_direct_absorption_at_10_per_μm_eV": 2.13, "direct_absorption_at_589_nm_per_μm": 7.6, "efficiency_of_an_ideal_solar_cell_0.5_μm_thick_by_direct_absorption_percent": 22.7}, "structure": {"cell": {"a": 5.284, "c": 8.852}, "sites": [["Bi", "2c", "1/3", "2/3", 0.25], ["Mg", "2b", 0, 0, 0], ["Ru", "2d", "2/3", "1/3", 0.25], ["O", "12i", 0.0273, 0.3596, 0.629]], "relaxed_in": "r²SCAN", "starting_structure": "a calculated one from the Alexandria database"}, "ground_state": {"method": "r²SCAN", "program": "dft", "energy_above_hull_meV_per_atom": 80, "magnetic_order": "antiferromagnetic", "kind_of_order_is_decided_in_this_method": false}, "notes_on_the_results": {"notes": ["Every transition is moved up by 1.24 eV, which makes the least direct gap 1.82 eV, as in HSE06. That is also its band gap, to within 0.02 eV.", "The transition across r²SCAN's least direct gap is forbidden or nearly so: its Kane energy 2|p|²/m is under 0.01 eV. The first transition at that point whose mean Kane energy is 1 eV or more lies 2.65 eV higher.", "Some polarisation reaches 1 per μm at 1.89 eV, and at 2.06 eV all of them do, a spread of 0.16 eV. By axis, it is first reached at 1.96 eV across c and 1.91 eV along c.", "Up to 9 eV, the mean ε₂, smoothed by 0.1 eV, has peaks of 12 at 2.6 eV, 5.0 at 4.0 eV, 4.6 at 6.8 eV and 6.8 at 8.0 eV.", "Light of 589 nm lies above the direct gap, so the index there is the real part of a complex one, which we haven't tested and which can change fast with the wavelength. The mean index rises by 0.2235 from 656 to 486 nm, for an Abbe number of 12.5, which doesn't count, since the crystal absorbs at or near those wavelengths.", "Sunlight (AM1.5G) offers 19.4 mA/cm² above the band gap of 1.81 eV, of which a film 500 nm thick on a mirror, with no reflection at its front, absorbs 16.4. With only the radiative loss of a perfect absorber with that gap, a film's efficiency would be 22.7%. That is as uncertain as the absorption near the edge.", "The shift exceeds the gap that it corrects, so the strength of the absorption near the edge is uncertain. Where that absorption is strong, the index is uncertain too, even at long wavelengths. In a magnet one shift for all transitions is crude, and those within an ion's own shell, which colour many such crystals, are missing. Its magnetic order, with its orbitals, has less symmetry than the given structure, and so adds to any difference between polarisations. Domains, or warmth, would average that part out. With Bi, spin–orbit coupling could lower the edge by anything from almost nothing to about 1.2 eV, and no value from this spectrum is corrected for that. If p, d or f levels of Bi form a band edge, spin–orbit coupling mixes them, which can brighten a weak or forbidden transition, though not one that parity forbids, and can shrink the spread between polarisations.", "The order of its spins splits polarisations that the given structure makes alike, so the spread of the onsets is unsure, and the birefringence may owe something to that order.", "HSE06 can hold up moments and open a false gap in a compound of a 4d or 5d metal that is really a metal, as many ruthenates and molybdates are.", "The remaining notes are on the crystal's structure and ground state.", "The magnetic order is undecided, since the states that were compared may fill their orbitals differently.", "The ground state's band edges weren't searched for again with spin–orbit coupling, so its gap with that may be too wide.", "Without a U, the gap in r²SCAN of a compound with moments on an open d shell can be several times too narrow."]}, "run_times": {"this_property": ["HSE06 single point with band energies (36 atoms, 16 k-points, bands at 8 k-points, spin-polarised): 1.8 min on 16 vCPUs (Intel Xeon).", "r²SCAN single point with independent-particle optics (36 atoms, 96 k-points, 271 bands, k·p interpolation between the k-points, spin-polarised): 3.2 min on 16 vCPUs (AMD EPYC).", "r²SCAN single point with independent-particle optics (36 atoms, 96 k-points, 1 k-point for the optics, 65 empty bands, spin-polarised): 92 s on 16 vCPUs (AMD EPYC).", "Together these used 1.7 vCPU-hours."]}}